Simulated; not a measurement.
{"formula": "CaNbO4", "space_group": "P-1", "property": "infrared spectrum", "method": {"name": "r²SCAN, from the harmonic vibrations at Γ and the Born charges", "program": "dft", "known_error": "In our tests of r²SCAN on 200 measured infrared and Raman lines of 41 crystals, half of the frequencies were within 1.6% and nine in ten within 7%, soft ones worst, but no intensity was compared with a measurement."}, "notes": ["By symmetry, the optical modes are 18Ag, seen in Raman spectra alone; and 15Au, seen in infrared spectra alone.", "Only a few kinds of bond are examined in naming a mode's motion, so it may also stretch others.", "The lines are at their harmonic, transverse frequencies. Stability away from Γ wasn't calculated. Intensities are areas, averaged over directions and for a mole of the formula as it's written. A relative one has the largest as 100, and is null where symmetry forbids the line. Only the main shares of the kinetic energy are given.", "The remaining notes are on the crystal's structure and ground state.", "In a wide-gap oxide of Ti, V, Nb, Ta, Mo or W, the gap in r²SCAN is typically 0 to 15% below the measured edge of absorption, by our tests."], "structure": {"cell": {"a": 5.289, "b": 5.408, "c": 6.408, "alpha": 70.84, "beta": 78.31, "gamma": 83.44}, "sites": [["Ca", "2i", 0.2029, 0.4249, 0.235], ["Nb", "2i", 0.2723, 0.0827, 0.8496], ["O", "2i", 0.0158, 0.8058, 0.9269], ["O", "2i", 0.1766, 0.3476, 0.6175], ["O", "2i", 0.4873, 0.0544, 0.3848], ["O", "2i", 0.4966, 0.7532, 0.041]], "relaxed_in": "r²SCAN", "starting_structure": "a calculated one from the Alexandria database"}, "values": {"infrared_active_lines": 15, "strongest_line_cm-1": 535, "its_intensity_km_per_mol": 1124, "total_intensity_km_per_mol": 5167, "highest_polar_longitudinal_frequency_cm-1": 871, "lines": [{"frequency_cm-1": 123, "symmetry": "Ag", "relative_intensity": null, "raman_active": true, "kinetic_energy": "O 49%, Nb 33%, Ca 19%"}, {"frequency_cm-1": 125, "symmetry": "Au", "relative_intensity": 1, "raman_active": false, "kinetic_energy": "O 95%", "motion": "shifts O₂ groups"}, {"frequency_cm-1": 159, "symmetry": "Au", "relative_intensity": 5, "raman_active": false, "kinetic_energy": "O 79%, Ca 17%"}, {"frequency_cm-1": 169, "symmetry": "Ag", "relative_intensity": null, "raman_active": true, "kinetic_energy": "Nb 48%, Ca 30%, O 22%"}, {"frequency_cm-1": 180, "symmetry": "Ag", "relative_intensity": null, "raman_active": true, "kinetic_energy": "Ca 57%, O 23%, Nb 20%"}, {"frequency_cm-1": 184, "symmetry": "Au", "relative_intensity": 1, "raman_active": false, "kinetic_energy": "Ca 58%, O 24%, Nb 18%"}, {"frequency_cm-1": 191, "symmetry": "Ag", "relative_intensity": null, "raman_active": true, "kinetic_energy": "Ca 63%, O 25%"}, {"frequency_cm-1": 222, "symmetry": "Ag", "relative_intensity": null, "raman_active": true, "kinetic_energy": "O 87%", "motion": "turns O₂ groups"}, {"frequency_cm-1": 222, "symmetry": "Au", "relative_intensity": 10, "raman_active": false, "kinetic_energy": "Ca 71%, Nb 17%"}, {"frequency_cm-1": 229, "symmetry": "Ag", "relative_intensity": null, "raman_active": true, "kinetic_energy": "Ca 38%, Nb 36%, O 26%"}, {"frequency_cm-1": 241, "symmetry": "Au", "relative_intensity": 16, "raman_active": false, "kinetic_energy": "O 53%, Ca 28%, Nb 19%"}, {"frequency_cm-1": 246, "symmetry": "Ag", "relative_intensity": null, "raman_active": true, "kinetic_energy": "O 76%, Ca 16%"}, {"frequency_cm-1": 275, "symmetry": "Au", "relative_intensity": 24, "raman_active": false, "kinetic_energy": "O 53%, Ca 45%"}, {"frequency_cm-1": 284, "symmetry": "Ag", "relative_intensity": null, "raman_active": true, "kinetic_energy": "Ca 41%, Nb 31%, O 29%"}, {"frequency_cm-1": 319, "symmetry": "Ag", "relative_intensity": null, "raman_active": true, "kinetic_energy": "O 76%"}, {"frequency_cm-1": 319, "symmetry": "Au", "relative_intensity": 68, "raman_active": false, "kinetic_energy": "O 69%, Nb 24%"}, {"frequency_cm-1": 331, "symmetry": "Ag", "relative_intensity": null, "raman_active": true, "kinetic_energy": "O 47%, Nb 40%"}, {"frequency_cm-1": 352, "symmetry": "Au", "relative_intensity": 17, "raman_active": false, "kinetic_energy": "O 94%"}, {"frequency_cm-1": 355, "symmetry": "Au", "relative_intensity": 23, "raman_active": false, "kinetic_energy": "O 86%"}, {"frequency_cm-1": 388, "symmetry": "Ag", "relative_intensity": null, "raman_active": true, "kinetic_energy": "O 70%, Nb 26%"}, {"frequency_cm-1": 418, "symmetry": "Au", "relative_intensity": 32, "raman_active": false, "kinetic_energy": "O 92%"}, {"frequency_cm-1": 461, "symmetry": "Ag", "relative_intensity": null, "raman_active": true, "kinetic_energy": "O 97%"}, {"frequency_cm-1": 467, "symmetry": "Au", "relative_intensity": 27, "raman_active": false, "kinetic_energy": "O 91%"}, {"frequency_cm-1": 490, "symmetry": "Au", "relative_intensity": 31, "raman_active": false, "kinetic_energy": "O 95%", "motion": "shifts O₂ groups"}, {"frequency_cm-1": 508, "symmetry": "Ag", "relative_intensity": null, "raman_active": true, "kinetic_energy": "O 99%", "motion": "stretches Nb–O"}, {"frequency_cm-1": 535, "symmetry": "Au", "relative_intensity": 100, "raman_active": false, "kinetic_energy": "O 74%, Nb 26%", "motion": "stretches Nb–O"}, {"frequency_cm-1": 564, "symmetry": "Ag", "relative_intensity": null, "raman_active": true, "kinetic_energy": "O 96%", "motion": "turns O₂ groups"}, {"frequency_cm-1": 615, "symmetry": "Ag", "relative_intensity": null, "raman_active": true, "kinetic_energy": "O 94%", "motion": "stretches Nb–O"}, {"frequency_cm-1": 663, "symmetry": "Au", "relative_intensity": 66, "raman_active": false, "kinetic_energy": "O 90%", "motion": "stretches Nb–O"}, {"frequency_cm-1": 664, "symmetry": "Ag", "relative_intensity": null, "raman_active": true, "kinetic_energy": "O 93%", "motion": "stretches Nb–O"}, {"frequency_cm-1": 792, "symmetry": "Au", "relative_intensity": 37, "raman_active": false, "kinetic_energy": "O 95%", "motion": "stretches Nb–O"}, {"frequency_cm-1": 852, "symmetry": "Ag", "relative_intensity": null, "raman_active": true, "kinetic_energy": "O 89%", "motion": "stretches Nb–O"}, {"frequency_cm-1": 968, "symmetry": "Ag", "relative_intensity": null, "raman_active": true, "kinetic_energy": "O 100%", "motion": "stretches O–O"}]}, "ground_state": {"method": "r²SCAN", "program": "dft", "energy_above_hull_meV_per_atom": 67, "magnetic_order": "none"}, "notes_on_the_results": {"notes": ["The Born charges, as means over directions and each element's atoms, are 2.55 for Ca, 5.33 for Nb and −1.97 for O. A line's dipole needn't follow from the mean Born charges, since their principal values run from 4.14 to 6.14 for Nb and from −3.68 to −0.51 for O."]}, "run_times": {"this_property": ["r²SCAN DFPT Γ-point phonons, permittivity and Born charges with their ground state (12 atoms, 60 k-points, further k-points of its own for the field's response): 22 s on 16 vCPUs (AMD EPYC)."]}}